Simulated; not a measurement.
{"property": "XPS core-level shifts at a defect", "host": "β-Si₃N₄", "formula": "Si3N4", "space_group": "P6_3/m", "defect": "Si on a site of N next to Si on a site of N", "symbol": "Si_N–Si_N(-2)", "charge": -2, "series": ["Core-level shifts of the host's atoms around native defects in β-Si₃N₄"], "method": "Every value is calculated by DFT, and not measured, in the plane-wave PAW program VASP 6.6.1. The cell has 168 sites, on a lattice from r²SCAN in our DFT code, with one mean-value k-point, a cutoff of 410 eV and the PAW files N and Si_GW. The start is the lowest state of this charge in an earlier search of many sites, shapes and spins, in r²SCAN and HSE06. Its relaxation is in the meta-GGA r²SCAN, as a closed shell. That state's bonds, charges and core levels are used to choose at most three atoms, within 5.5 Å of the defect. On that structure, r²SCAN, the screened hybrid HSE06 and the GGA PBEsol give each one's binding energy as the difference of two total energies (ΔSCF), without and with a whole core hole. Its electron leaves the cell, the valence electrons relax, and the atoms and the other core electrons are held. The hole has no spin, and there is no spin–orbit coupling. Such an energy holds a constant of the PAW file, so only its shift is given, from a reference in the same supercell. Our own code aligns each cell with the perfect one by its far atoms' core levels, and takes out the potential of a charged defect's images, as Kumagai and Oba's point charges (Phys. Rev. B 89, 195205) in the crystal's calculated static permittivity. Bader charges are from critic2, with the smooth valence density summed in the whole density's basins, so they can differ from all-electron ones. The warm-ups start from neutral atoms' density, which in a charged cell draws a harmless warning from VASP's mixer (BRMIX).", "definitions": "A positive shift is to a higher binding energy. It's that between two peaks of one sample, with one Fermi level, in the limit of few defects. A defect that moves the Fermi level also moves all the peaks together, which isn't counted. A charged defect's own potential is counted, with no screening by free carriers or by a nearby defect of the other sign. The initial-state part is from the Kohn–Sham core level in the ground state, and the screening part is the rest, which is negative where the electrons screen the hole better than at the reference. The final state is the one that an SCF with a closed shell reached, and there are no satellites, widths or intensities. Few atoms lie beside a dilute defect, so a shift doesn't show that its peak could be seen. A small v is a vacancy.", "lab_check": "This method missed its lab check, whose mark was a mean miss of 25%. On 36 shifts of a host's atom with one or two known bonds changed, r²SCAN's mean miss was 0.63 eV, or 56% of the measured shifts' mean size (59% in HSE06 and 52% in PBEsol). Of the 34 that were measured at 0.3 eV or more, it gave 33 the right sign and 1 almost no shift, but it gave the smaller shift of Si–H in silicon the wrong sign. All are lines of O, C, Si, Ge or As, so no metal's line was checked, and none was measured at a lone defect in a bulk crystal. They are of the same bond at a surface, at an interface or in a film, where its strain, screening and charge differ. Our shift was too large in 13 of the 14 where our defect was charged (mostly O–H), and too small in 15 of the 22 where it was neutral. On 6 shifts between two forms of a guest, mostly in heavily doped or implanted samples, r²SCAN's mean miss was 2.55 eV (89%), with every sign right. Most of that miss is from two shifts in SiO₂ between forms of opposite charge, which it made about 2.5 times too large.", "known_error": "In our tests in r²SCAN, a cell about twice as large moved 35 shifts at 16 charged defects by a mean 0.02 eV (1.5% of their mean size) and at most 0.08, and 12 shifts at 6 neutral ones by a mean 0.04 eV (6%) and at most 0.15, at a deep defect in silicon. A cutoff of 600 eV with harder PAW files for the light elements moved 20 shifts by a mean 0.01 eV (0.7%). Like atoms' core levels in the perfect cells differ by up to 0.04 eV, and mostly by under 0.01, so a shift of under 0.1 eV means little. Searching 61 defects again, with three times the random moves, found a lower state at 7 of their 183 stable charges (4%).", "notes": ["In our tests on a few gas molecules, the frozen core of this PAW file for Si made Si 2p shifts about 10% larger than all-electron ΔSCF's in PySCF with bonds to F or Cl, and about 20% with bonds to O."], "lines": [{"line": "Si 2p", "atom": "Si2", "which": "part of the defect itself, on no site of Si's own or sharing one", "neighbours_in_r²SCAN": "3 Si at 2.15 to 2.20 Å", "Bader_charge_in_r²SCAN_e": 0.91, "against": "the line of Si in the perfect crystal", "shift_eV": {"r²SCAN": -5.72, "HSE06": -5.65, "PBEsol": -5.22}, "agreement_between_methods": "The three methods agree on the sign. They span 0.50 eV, or 9% of their mean size.", "parts_in_r²SCAN_eV": {"initial_state": -4.79, "screening": -0.93}, "alignment_and_images_included_in_r²SCAN_eV": -0.66, "reference_sites_in_r²SCAN": [{"neighbours": "4 N at 1.73 to 1.74 Å", "Bader_charge_e": 3.08}]}, {"line": "N 1s", "atom": "N17", "which": "of the N at and around the defect, the one with the largest initial-state shift, which is on or near a site of its own, 2.9 Å from the nearest part of the defect", "neighbours_in_r²SCAN": "3 Si at 1.71 to 1.77 Å", "Bader_charge_in_r²SCAN_e": -2.33, "against": "the line of N on the same kind of site in the perfect crystal", "shift_eV": {"r²SCAN": -1.88, "HSE06": -1.86, "PBEsol": -1.79}, "shift_from_the_mean_line_of_all_its_sites_eV": {"r²SCAN": -1.77, "HSE06": -1.76, "PBEsol": -1.69}, "agreement_between_methods": "The three methods agree on the sign. They span 0.09 eV, or 5% of their mean size.", "parts_in_r²SCAN_eV": {"initial_state": -1.59, "screening": -0.29}, "alignment_and_images_included_in_r²SCAN_eV": -0.63, "reference_sites_in_r²SCAN": [{"is_this_atom's": true, "share": 0.75, "neighbours": "3 Si at 1.73 to 1.74 Å", "Bader_charge_e": -2.31, "shift_from_the_mean_eV": 0.1}, {"share": 0.25, "neighbours": "3 Si at 1.73 Å", "Bader_charge_e": -2.31, "shift_from_the_mean_eV": -0.3}]}], "structure_in_r²SCAN": {"shape": "One Si lies between the sites, with 3 Si at 2.15 to 2.20 Å. One Si lies between the sites, with 3 Si at 2.15 to 2.20 Å. A 3-fold site of N is empty, 1.10 Å from the Si and 3.09 Å from the Si. A 3-fold site of N is empty, 3.10 Å from the Si and 1.10 Å from the Si. The two empty sites are 2.91 Å apart. Those two atoms are 2.88 Å apart. The empty site of N is of kind 1 of 2, which has 3 Si at 1.73 to 1.74 Å in the perfect crystal. The empty site of N is of kind 1 of 2, which has 3 Si at 1.73 to 1.74 Å in the perfect crystal.", "largest_force_eV_per_Å": 0.02, "triplet_above_the_closed_shell_at_this_structure_and_k_point_eV": 2.53, "nearest_and_most_shifted_atoms": {"columns": "atom, x, y and z (Å from the defect's middle), Bader charge (e), and initial-state shift (eV; N 1s and Si 2p) from its own site in the perfect crystal, or for one of the defect's own atoms from its reference", "rows": ["Si1 0.548 -0.048 1.442 +0.91 -4.79", "Si2 0.550 -0.050 -1.436 +0.91 -4.79", "Si3 -0.491 1.013 -2.995 +1.72 -1.87", "Si4 -0.494 1.016 3.000 +1.72 -1.88", "Si5 -0.471 1.262 0.002 +0.70 -2.79", "Si6 -0.367 -1.994 -1.430 +1.74 -1.76", "Si7 -0.363 -1.994 1.421 +1.74 -1.76", "N8 0.763 2.283 2.996 -2.31 -1.22", "N9 0.414 -2.394 2.985 -2.31 -1.00", "N10 0.762 2.282 -2.995 -2.31 -1.22", "N11 0.405 -2.396 -2.994 -2.31 -0.99", "N12 -1.937 2.037 -2.940 -2.31 -0.74", "N13 -1.940 2.039 2.942 -2.31 -0.74", "Si14 1.598 2.635 1.493 +3.06 -0.99", "Si15 1.600 2.639 -1.496 +3.07 -0.99", "N16 -2.016 -2.466 1.436 -2.33 -0.75", "N17 0.776 2.515 -0.002 -2.33 -1.59"]}, "primitive_cell_Å": ["0.0000 0.0000 -2.9061", "3.8027 -6.5865 0.0000", "-7.6055 0.0000 0.0000"], "supercell_matrix": [[0, 2, 1], [0, 1, -1], [-4, -1, 0]], "nearest_image_Å": 13.2}, "run_times": ["r²SCAN relaxation in VASP, with core levels and a triplet's single point (168 atoms): 753 s on 16 vCPUs (AMD EPYC).", "r²SCAN relaxation of the perfect cell in VASP, with core levels and Bader charges (168 atoms): 447 s on 16 vCPUs (AMD EPYC).", "r²SCAN single point in VASP, and its Bader charges in critic2, 2 runs (168 atoms): 232 to 265 s each on 16 vCPUs (AMD EPYC).", "r²SCAN single points without a core hole and with each, in VASP, from a semilocal warm-up, 3 runs (168 atoms): 382 to 740 s each on 16 vCPUs (AMD EPYC, Intel Xeon).", "HSE06 single point without a core hole, in VASP, from a semilocal warm-up, 2 runs (168 atoms): 684 to 766 s each on 16 vCPUs (Intel Xeon).", "HSE06 single point with a core hole, in VASP, from a semilocal warm-up, 5 runs (168 atoms): 758 to 1,132 s each on 16 vCPUs (AMD EPYC, Intel Xeon).", "PBEsol single points without a core hole and with each, in VASP, from a semilocal warm-up, 3 runs (168 atoms): 148 to 309 s each on 16 vCPUs (AMD EPYC, Intel Xeon).", "PBEsol single point without a core hole, in VASP, from a semilocal warm-up (168 atoms): 168 s on 16 vCPUs (AMD EPYC)."]}